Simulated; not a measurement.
{"formula": "YbS", "space_group": "Fm-3m", "property": "the optical frequencies, with the atoms that move in each", "method": {"name": "lattice dynamics at Γ, starting from the crystal as relaxed in rev-vdW-DF2", "program": "VASP 6.6.1", "run_in": "rev-vdW-DF2", "as_run": ["VASP calculated the vibrations at Γ from displacements in rev-vdW-DF2, for the relaxed crystal."], "in_general": "The harmonic frequencies at the zone centre of the primitive cell are calculated in the ground state's own method and magnetic order, for a metal or an insulator. They leave out the longitudinal shift, anharmonicity and the rest of the zone, so they can't show that a crystal is stable. Against 15 or more crystals' measurements, r²SCAN's and HSE06's highest frequency was typically 2 or 3% off, more if soft. Our DFT code gives the force constants, or VASP the forces on displaced atoms, from which our own scripts take them. The scripts impose the crystal's symmetry and the acoustic sum rule, and find the modes."}, "notes": ["VASP calculated the vibrations at Γ from displacements in rev-vdW-DF2, for the relaxed crystal."], "values": {"lowest_optical_vibration_at_Γ_in_cm⁻¹": 230, "highest_vibration_at_Γ_without_the_longitudinal_shift_in_cm⁻¹": 230}, "structure": {"cell": {"a": 5.528}, "sites": [["Yb", "4a", 0, 0, 0], ["S", "4b", 0.5, 0.5, 0.5]], "relaxed_in": "rev-vdW-DF2", "starting_structure": "a measured one from the Crystallography Open Database"}, "notes_on_the_results": {"notes": ["Optical vibrations at Γ in cm⁻¹: 230 (×3). Its kinetic energy is 84% S and 16% Yb.", "Each element's frequency in cm⁻¹, if one of its atoms moved in every primitive cell, all in step, with the other atoms held, as a root mean square over sites and directions: Yb 91 and S 211. That leaves out the forces between an atom and its own copies, the nearest 3.9 Å away, so an atom that moved alone could be far faster. The root mean square of all the frequencies at Γ, with the three acoustic ones as zero, is 163 cm⁻¹."]}, "run_times": {"this_calculation": ["VASP, rev-vdW-DF2 forces in one displaced cell for Γ phonons, 2 runs (2 atoms, 17×17×17 k-mesh): 85 s to 1.8 min each on 16 vCPUs (AMD EPYC)."]}}